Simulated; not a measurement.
{"formula": "LaIr3AuB", "space_group": "P6/mmm", "property": "optical response and colour of a metal", "method": {"name": "r²SCAN", "program": "dft", "known_error": "In our tests on 21 metals, its reflectance near 633 nm missed the measured one by 4 percentage points in the median, but by 19 to 28 in copper, TiN and AuAl₂, and in an earlier test by 38 in VN."}, "notes": ["The spectrum is that of independent particles, without local fields or spin–orbit coupling. The free electrons' damping isn't calculated, but taken as 0.1 eV. The transitions between bands are smeared by 0.1 eV, and their lifetimes, which would smooth peaks and dips, are left out.", "A reflectance is a flat surface's at normal incidence, and the colour is that of its mirror reflection in daylight. They and ε are means over polarisations. The film is free-standing and has that mean ε, and the sunlight is AM1.5G. The sphere is far smaller than the wavelength, and a value for a range is a mean over photon energy. The dip is the lowest clear local minimum from 390 to 750 nm, and its place is only rough.", "r²SCAN misplaces the f levels of La, so the transitions from or to them are unreliable.", "The lowest plasmon is taken as the first energy at which ε₁ rises through zero with an ε₂ under 2, or under 5 if that zero is sharp. The strongest peak of energy loss can lie far higher. Over 8 eV ε₁ often grazes zero, so the plasmon can be many eV wide, and another zero could have counted. Its energy hasn't been tested against measurement."], "values": {"unscreened_plasma_energy_of_free_electrons_eV": 4.16, "least_unscreened_plasma_energy_over_polarisations_eV": 3.47, "polarisation_of_plasmon_and_onset": "along c", "lowest_plasmon_eV": 18.83, "interband_onset_eV": null, "reflectance_percent": {"450 nm": 48, "550 nm": 46, "633 nm": 55, "650 nm": 57}, "permittivity_at_633_nm": {"ε1": -4.0, "ε2": 15}, "dip_in_reflectance": {"wavelength_nm": 520, "reflectance_percent": 44}, "interband_ε2": {"0.5 eV": 75, "0.75 eV": 45, "1 eV": 36, "1.25 eV": 34, "1.5 eV": 31, "2 eV": 14, "3 eV": 16, "5 eV": 8.0}, "plasmonic_quality_−ε1/ε2_at_633_nm": 0.27, "colour_CIELAB": {"L*": 75, "a*": 7, "b*": -1, "C*": 7}, "sunlight_absorbed_by_an_opaque_piece_percent": 40, "daylight_through_a_10_nm_film_percent": 32, "width_of_hyperbolic_range_eV": 0.0, "absorption_of_a_small_sphere_in_water_um2_per_um3": {"400 to 700 nm": 16, "700 to 1350 nm": 4.3}, "mean_interband_ε2_from_800_to_2500_nm": 42}, "structure": {"cell": {"a": 5.516, "c": 7.511}, "sites": [["La", "1a", 0, 0, 0], ["La", "1b", 0, 0, 0.5], ["Ir", "6i", 0.5, 0, 0.3039], ["Au", "2c", "1/3", "2/3", 0], ["B", "2d", "1/3", "2/3", 0.5]], "relaxed_in": "r²SCAN", "starting_structure": "a calculated one, made by putting other elements into a structure from the Materials Project or the Crystallography Open Database and relaxing it with the learned potential PET-OMat"}, "ground_state": {"method": "r²SCAN", "program": "dft", "energy_above_hull_meV_per_atom": 21, "magnetic_order": "none"}, "notes_on_the_results": {"notes": ["The free electrons' plasma energy is 4.16 eV (3.5 across c and 5.3 along c). The plasmon is given for light polarised along c, where the crystal conducts best. That polarisation's ε₁ first rises through zero at 2.35 eV, but with an ε₂ of 13 that is too damped to count as a plasmon. The lowest zero that is sharp, or has little loss, is the plasmon at 18.83 eV.", "Up to 8 eV, the mean ε₂ of the transitions between bands has a local peak of 16 at 3.0 eV. For light polarised along c, the ε₂ of the transitions between bands is already over 1 at 0.3 eV, the lowest energy that is looked at, so no onset is given. A clear window, in which it stays under 1 just above the plasmon, is looked for only where the plasmon lies under 5 eV.", "At 633 nm, depending on the polarisation, it reflects 53% across c and 59% along c, a contrast of 6 points.", "Between 0.5 and 5 eV, a small sphere of it in water absorbs with its most prominent peak at 2.19 eV, where its cross-section for each volume is 17 μm² per μm³ and ε is −2.6 + 11i for the polarisation that absorbs most. By 5 eV that cross-section has risen further, to 61. The sphere's plasmon needs ε₁ near −3.5 and a small ε₂.", "From 3.59 eV to 4.32 eV, ε₁ is negative for one polarisation and positive for another, and that is the widest of several such stretches. But to count as hyperbolic it has to be larger in size than ε₂ in both, and no such range is 0.05 eV wide. Within that stretch it comes nearest at 4.12 eV, where ε is −1.7 + 11i across c and 0.95 + 9.7i along c."]}, "run_times": {"this_property": ["r²SCAN single point with independent-particle optics (12 atoms, 384 k-points, 200 bands, k·p interpolation between the k-points): 3.0 min on 4 vCPUs (AMD EPYC)."]}}